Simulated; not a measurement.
{"formula": "LaNi2Si2", "space_group": "I4/mmm", "property": "plasma frequency and Fermi velocity", "method": {"name": "r²SCAN", "program": "The DFT code and BoltzTraP2 26.3.1", "known_error": "In our tests on 28 metals, its plasma frequencies missed the measured ones by 13% in the median and were mostly too high, most of all in the magnets Fe and FeSn, at 1.7 and 2.6 times the measured."}, "notes": ["BoltzTraP2 interpolated the bands from 264 irreducible k-points. The sums over the Fermi surface are at 300 K, without spin–orbit coupling. The plasma frequency is Drude's, unscreened. All electrons are taken to have one mean free path λ, which isn't calculated. Correlations that make electrons heavier are left out."], "values": {"plasma_frequency_eV": 4.62, "rms_fermi_velocity_1e5_m_per_s": 4.5, "resistivity_times_mean_free_path_1e-16_ohm_m2": 11.4, "lowest_plasma_frequency_eV": 4.33, "highest_plasma_frequency_eV": 5.16, "resistivity_times_mean_free_path_along_best_axis_1e-16_ohm_m2": 10.1, "resistivity_times_mean_free_path_along_worst_axis_1e-16_ohm_m2": 12.2}, "structure": {"cell": {"a": 4.102, "c": 9.677}, "sites": [["La", "2a", 0, 0, 0], ["Ni", "4d", 0, 0.5, 0.25], ["Si", "4e", 0, 0, 0.3645]], "relaxed_in": "r²SCAN", "starting_structure": "a calculated one from the Materials Project"}, "ground_state": {"method": "r²SCAN", "program": "dft", "energy_above_hull_meV_per_atom": 0, "magnetic_order": "none"}, "notes_on_the_results": {"notes": ["The plasma frequency is 4.33 eV in the ab plane and 5.16 along c, with a root mean square of 4.62.", "The resistivity times λ is 12.2 × 10⁻¹⁶ Ω m² in the ab plane and 10.1 along c, with a harmonic mean of 11.4."]}, "run_times": {"this_property": ["r²SCAN single point with band energies, 3 runs (5 atoms, 512 k-points): from 6 s (bands at 89 k-points) to 15 s (bands at 320 k-points) on 4 vCPUs (Intel Xeon), summing to 31 s.", "BoltzTraP2, band interpolation and Boltzmann transport, 2 runs (5 atoms, 4 bands): 8 s (89 irreducible k-points) and 8 s (264 irreducible k-points) on 4 vCPUs (Intel Xeon).", "Together these used 3.1 vCPU-minutes."]}}